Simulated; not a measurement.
{"property": "core-level binding energies and their shifts (XPS)", "surface": "bare Ru(0001)", "species": "SiMe2(NMe2)2 (bis(dimethylamino)dimethylsilane), adsorbed whole. 2 of its N are each bonded to 1 Ru of the surface.", "structure_from": "r²SCAN+rVV10 in our DFT code relaxed it, after a search with a learned potential. It's the lowest structure found in which the adsorbate stays whole, and its reactions, which may lead lower, weren't searched for. In that functional it lies at -2.08 eV from the clean slab and the free adsorbate.", "series": ["Core levels after adsorption of SiMe2(NMe2)2 on the close-packed faces of bare metals, changing the metal", "Core levels after adsorption of SiMe2(NMe2)2 on the metals, nitrides and oxides that meet in selective deposition, changing the surface", "Core levels after adsorption of SiMe2(NMe2)2 on Ru(0001), changing how the surface is ended"], "slab": "The slab was cut from the bulk crystal, with 4 atomic layers. The lowest 2 are held at the bulk's places. Here its cell has 64 Ru, Si, 6 C, 18 H and 2 N in all, on 1.01 nm², which makes 0.99 of the added species per nm².", "definition": "A binding energy is the energy that takes one electron out of that atom's core shell, with the other electrons relaxed and the nuclei held, as in the main line of an X-ray photoelectron spectrum (XPS). It counts from the Fermi level. For a shift from a gas, the clean face's work function is added. A shift is this line less the other, so that a positive one is a higher binding energy. Its initial-state part is the change in the depth of the shell's Kohn–Sham level without a hole, and its final-state part is the rest, which is negative where the hole is better screened. Satellites, multiplets and vibrations are left out.", "method": "Plane-wave PAW DFT in VASP 6.6.1, in r²SCAN, RPBE and PBEsol, all on that one structure, with a cutoff of 450 eV, real-space projectors, Gaussian smearing of 0.15 eV, a shifted 3×3 mesh, and the Coulomb kernel cut off across the vacuum. The PAW files are Ru, Si_GW, C, H and N_GW. Each energy is the difference of two self-consistent total energies, with and without the hole (ΔSCF). The hole is spherical and has no spin, and the rest of the core is frozen. The runs have no spin. The electron goes to the Fermi level. Our own classical correction, for a charge and its mirror image with the calculated dipole, takes out the repulsion of the hole's periodic images. Charges are Bader's, from critic2, and count the hole's own. They're only a rough guide to a shift, since a hole makes its atom's basin swell, and the border between two atoms of one element moves easily. So a species' gain of Bader electrons overstates what the hole draws from the slab, most of all where its atom is bonded to the surface. A bond here is a distance within about 0.4 Å of the sum of two covalent radii.", "scale": "The calculation gives only differences, so each functional is made to match one measured line of each element, which no shift depends on: Si 2p3/2 at 107.1 eV in SiH4 gas (our estimate from the 107.3 eV that Ozaki et al., 2016 give for Si 2p, which we take for the doublet's centre); N 1s at 405.52 eV in NH3 gas (as given by Jana and Herbert, 2023); C 1s at 290.84 eV in CH4 gas (as given by Wang and Chong, 2025); Ru 3d5/2 at 280 eV from the Fermi level in ruthenium (as given by the X-Ray Data Booklet).", "known_errors": "Our lab check was on faces of metals, clean and with atoms or small molecules. r²SCAN missed 19 measured shifts of the substrate's own top atoms by 0.07 eV on average, or 20% of their mean size (RPBE by 0.06 eV and PBEsol by 0.06 eV), and by 0.1 at most, and had the right sign in 15 of the 15 of 0.2 eV or more. It missed 34 binding energies by 0.20 eV on average, or 0.05% (RPBE by 0.26 eV and PBEsol by 0.27 eV), and by 0.7 at most. In a change of those from one species or surface to another it missed by 0.29 eV, or 23% of the changes' mean size. That met our own marks. It had no case like this one, with such a species on this sort of substrate, so these values' errors may be larger. On the molecules by which we chose the PAW files, r²SCAN's shifts differed on average from those of all-electron PySCF, whose whole core relaxes, by 0.18 eV for Si (7%; 6 molecules; 0.11 eV in the final-state part alone), 0.04 eV for N (1%; 8 molecules; 0.02 eV in the final-state part alone), 0.05 eV for C (1%; 10 molecules; 0.03 eV in the final-state part alone) and 0.34 eV for Ru (5%; 3 molecules; 0.07 eV in the final-state part alone). In tests on Al, Cu or Ru, a line moved by 0.02 eV on average and 0.07 at most with the holes twice as far apart, at the same coverage (6 holes, in PBEsol); by 0.01 eV on average and 0.02 at most with a finer k-mesh (6 holes, in PBEsol); by 0.04 eV on average and 0.14 at most with a cutoff of 600 eV and exact projectors (6 holes, in r²SCAN). At the top of a tall species the holes' distance moved one by 0.11 eV. No thicker slab of a metal was tested. No shift of a surface species from a free molecule was checked against measurements, and such a one also has the error of the face's vacuum level. The lines are for this coverage, and include the field of the species in the other cells. In three PBEsol tests outside metals, a quarter of the coverage moved a line by 0.14 to 0.37 eV, or 14 to 27% of the species' change to the vacuum level. A line also depends on its structure: bonds 0.02 Å shorter moved one molecule's Hf 4f by 0.22 eV.", "substrate": {"about": "Its own lines are of a hole in a supercell of 96 atoms of the bulk crystal, at the slab's calculated lattice. The scales' crystals have lattices of their own, so even a pure metal's line can differ a little from the one that sets its scale.", "binding_energy_eV": {"Ru 3d5/2": {"r²SCAN": 279.99, "RPBE": 280.0, "PBEsol": 279.99}}, "clean_face's_work_function_eV": {"r²SCAN": 5.05, "RPBE": 4.87, "PBEsol": 5.17}, "work_function_with_the_species_in_r²SCAN_eV": 3.01}, "lines": [{"line": "Si 2p3/2", "atom": "Si1", "which_is": "Si in SiMe2(NMe2)2, bonded to 2 N and 2 C", "atoms_like_it_with_itself": 1, "bond_lengths_ang": {"N": [1.8, 1.8], "C": [1.85, 1.88]}, "height_over_the_clean_face's_outermost_heavy_atom_ang": 3.1, "doubt": "With a hole in every cell the work function is under 2 eV, so the species probably draws too many electrons. In one such test, putting the holes twice as far apart cut those by 30%, and the line by 0.11 eV.", "binding_energy_eV": {"r²SCAN": 101.96, "RPBE": 101.87, "PBEsol": 101.78}, "shifts": [{"from": "free SiMe2(NMe2)2's Si bonded to 2 N and 2 C", "eV": {"r²SCAN": 1.07, "RPBE": 0.88, "PBEsol": 1.05}, "initial-state_part_in_r²SCAN_eV": 2.99, "final-state_part_in_r²SCAN_eV": -1.92}], "in_r²SCAN": {"bader_charge_without_and_with_the_hole_e": [2.89, 2.3], "species'_gain_of_bader_electrons_with_the_hole": 0.52, "correction_for_the_hole's_images_already_included_eV": -0.06}}, {"line": "N 1s", "atom": "N2", "which_is": "N in SiMe2(NMe2)2, bonded to 2 C and Si, and to Ru of the surface", "atoms_like_it_with_itself": 2, "bond_lengths_ang": {"C": [1.48, 1.49], "Si": [1.8], "surface Ru": [2.31]}, "height_over_the_clean_face's_outermost_heavy_atom_ang": 2.4, "binding_energy_eV": {"r²SCAN": 399.73, "RPBE": 399.71, "PBEsol": 399.78}, "shifts": [{"from": "free SiMe2(NMe2)2's N bonded to 2 C and Si", "eV": {"r²SCAN": 1.13, "RPBE": 0.97, "PBEsol": 1.14}, "initial-state_part_in_r²SCAN_eV": 3.59, "final-state_part_in_r²SCAN_eV": -2.46}], "in_r²SCAN": {"bader_charge_without_and_with_the_hole_e": [-1.43, -1.3], "species'_gain_of_bader_electrons_with_the_hole": 0.49, "correction_for_the_hole's_images_already_included_eV": -0.03}}, {"line": "C 1s", "atom": "C3", "which_is": "C in SiMe2(NMe2)2, bonded to 3 H and N", "atoms_like_it_with_itself": 4, "bond_lengths_ang": {"H": [1.09, 1.1, 1.1], "N": [1.48]}, "height_over_the_clean_face's_outermost_heavy_atom_ang": 2.8, "binding_energy_eV": {"r²SCAN": 285.78, "RPBE": 285.69, "PBEsol": 285.61}, "shifts": [{"from": "free SiMe2(NMe2)2's C bonded to 3 H and N", "eV": {"r²SCAN": -0.21, "RPBE": -0.4, "PBEsol": -0.23}, "initial-state_part_in_r²SCAN_eV": 2.3, "final-state_part_in_r²SCAN_eV": -2.51}], "in_r²SCAN": {"bader_charge_without_and_with_the_hole_e": [0.27, -0.81], "species'_gain_of_bader_electrons_with_the_hole": 0.49, "range_of_the_like_atoms'_initial-state_shifts_from_this_one_eV": [-0.02, 0.06], "correction_for_the_hole's_images_already_included_eV": -0.03}}, {"line": "C 1s", "atom": "C4", "which_is": "C in SiMe2(NMe2)2, bonded to 3 H and Si", "atoms_like_it_with_itself": 2, "bond_lengths_ang": {"H": [1.09, 1.09, 1.1], "Si": [1.85]}, "height_over_the_clean_face's_outermost_heavy_atom_ang": 3.2, "doubt": "With a hole in every cell the work function is under 2 eV, so the species probably draws too many electrons. In one such test, putting the holes twice as far apart cut those by 30%, and the line by 0.11 eV.", "binding_energy_eV": {"r²SCAN": 284.51, "RPBE": 284.48, "PBEsol": 284.42}, "shifts": [{"from": "free SiMe2(NMe2)2's C bonded to 3 H and Si", "eV": {"r²SCAN": -0.02, "RPBE": -0.2, "PBEsol": -0.04}, "initial-state_part_in_r²SCAN_eV": 2.28, "final-state_part_in_r²SCAN_eV": -2.3}], "in_r²SCAN": {"bader_charge_without_and_with_the_hole_e": [-0.8, -1.46], "species'_gain_of_bader_electrons_with_the_hole": 0.48, "range_of_the_like_atoms'_initial-state_shifts_from_this_one_eV": [0.0, 0.08], "correction_for_the_hole's_images_already_included_eV": -0.05}}, {"line": "Ru 3d5/2", "atom": "Ru5", "which_is": "surface Ru bonded to 9 Ru, and to N of the species", "atoms_like_it_with_itself": 2, "bond_lengths_ang": {"Ru": "2.64 to 2.74", "species N": [2.31]}, "height_over_the_clean_face's_outermost_heavy_atom_ang": 0.1, "binding_energy_eV": {"r²SCAN": 279.78, "RPBE": 279.78, "PBEsol": 279.81}, "shifts": [{"from": "the substrate's own line", "eV": {"r²SCAN": -0.22, "RPBE": -0.21, "PBEsol": -0.18}, "initial-state_part_in_r²SCAN_eV": -0.18, "final-state_part_in_r²SCAN_eV": -0.04}], "in_r²SCAN": {"bader_charge_without_and_with_the_hole_e": [0.07, -0.2], "correction_for_the_hole's_images_already_included_eV": 0.0}}], "agreement_of_the_functionals": {"shifts_whose_sign_they_agree_on": 4, "shifts_whose_sign_they_disagree_on": 0, "other_shifts_within_0.1_eV_of_zero_in_one_or_more": 1, "their_mean_span": "0.15 eV, or 29% of the shifts' mean size"}, "clean_face's_top_atoms'_binding_energies_in_r²SCAN_eV": ["Ru bonded to 9 Ru, 0.0 Å deep: 279.65", "Ru bonded to 12 Ru, 2.0 Å deep: 280.16"], "structure": {"about": "In Å, with z along the outward normal. The atoms with lines are numbered, and the rest of the species and the slab's nearest atoms follow.", "cell_ang": [[10.788, 0.0, 0.0], [-5.394, 9.343, 0.0], [0.0, 0.0, 22.0]], "atoms": ["Si1 0.00 0.00 0.00", "N2 1.31 0.99 -0.73", "C3 0.86 -2.58 -0.28", "C4 -1.60 0.93 0.03", "Ru5 1.18 0.90 -3.03", "C 0.46 -0.27 1.80", "H 0.55 0.69 2.31", "H -0.33 -0.82 2.31", "H 1.40 -0.81 1.95", "H -2.37 0.32 0.51", "H -2.03 1.27 -0.92", "H -1.47 1.83 0.64", "N -0.18 -1.63 -0.73", "C -1.48 -2.21 -0.29", "H 0.71 -3.55 -0.78", "H 1.86 -2.23 -0.54", "H 0.80 -2.75 0.80", "H -1.56 -3.23 -0.68", "H -2.32 -1.63 -0.67", "H -1.53 -2.26 0.81", "C 2.66 0.57 -0.27", "C 1.14 2.39 -0.28", "H 2.87 -0.46 -0.53", "H 2.77 0.72 0.81", "H 3.41 1.20 -0.77", "H 0.21 2.82 -0.67", "H 1.98 2.99 -0.67", "H 1.15 2.47 0.81", "Ru -1.56 0.90 -3.12", "Ru -0.18 -1.46 -3.03", "Ru -4.22 5.54 -3.14", "Ru 3.89 0.90 -3.14", "Ru 3.85 5.53 -3.14", "Ru -0.20 3.25 -3.14", "Ru 2.53 3.26 -3.14", "Ru 7.88 -1.44 -3.14", "Ru 1.16 -0.66 -5.16", "Ru -0.17 1.66 -5.17", "Ru 2.51 1.66 -5.18", "Ru 2.55 -1.47 -3.15", "Ru -2.88 3.23 -3.13", "Ru 6.56 0.89 -3.13", "Ru -5.57 3.22 -3.13"]}, "run_times": ["the ground state of a slab in VASP, in PBEsol and then RPBE and then r²SCAN (91 atoms): 1,301 s on 16 vCPUs (AMD EPYC).", "a core hole of a slab in VASP, in PBEsol and then RPBE and then r²SCAN, 5 runs (91 atoms): 1,213 to 2,109 s each on 16 vCPUs (AMD EPYC, Intel Xeon)."]}